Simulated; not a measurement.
{"formula": "Zr5Ge3", "space_group": "P6_3/mcm", "property": "relaxed structure and ground state", "method": {"name": "optB86b-vdW", "program": "VASP 6.6.1", "in_general": "The crystal is relaxed with density functional theory in VASP, a plane-wave PAW code, using optB86b-vdW, a nonlocal van der Waals functional, with spin. DFT starts from a learned potential's guess (PET-MAD or PET-OMat) where that lies near the starting structure, and from the starting structure too where the guess goes far. A few collinear magnetic orders are tried wherever a moment survives, and the relaxation keeps the starting symmetry unless such an order lowers it. All this is at 0 K, for perfectly ordered crystals, without zero-point energy, spin–orbit coupling or a Hubbard U. VASP gives the energies, forces and stresses, and our own optimiser moves the atoms and the cell, with the stress corrected for the finite cutoff."}, "values": {"volume_Å3_per_atom": 19.6, "density_g_per_cm3": 7.14, "formation_energy_eV_per_atom": -0.842, "band_gap_eV": 0.0, "magnetic_order": "none"}, "structure": {"cell": {"a": 8.053, "c": 5.583}, "sites": [["Zr", "4d", "1/3", "2/3", 0], ["Zr", "6g", 0.2528, 0, 0.25], ["Ge", "6g", 0.6116, 0, 0.25]], "relaxed_in": "optB86b-vdW", "starting_structure": "a calculated one from the Materials Project", "before_relaxation": {"space_group": "P6_3/mcm", "cell": {"a": 8.077, "c": 5.62}, "sites": [["Zr", "4d", "1/3", "2/3", 0], ["Zr", "6g", 0.2541, 0, 0.25], ["Ge", "6g", 0.6119, 0, 0.25]]}}, "notes_on_the_results": {"notes": ["Relaxed Zr₅Ge₃: space group P6_3/mcm, 16 atoms in the primitive cell, 19.60 Å³ per atom, 7.14 g/cm³", "Neighbours: Zr1 has 8 Zr (2 at 2.79 and 6 at 3.36 Å) and 6 Ge at 2.86 Å. Zr2 has 5 Ge (2 at 2.75, 1 at 2.89 and 2 at 3.00 Å) and 10 Zr (4 at 3.36, 4 at 3.46 and 2 at 3.53 Å). Ge has 9 Zr at 2.75 to 3.00 Å. The shortest Ge–Ge distance is 3.32 Å.", "Formation energy: −0.842 eV per atom, from hcp Zr (space group P6_3/mmc) and Ge (space group Fd-3m).", "Magnetism: no moments. No lower state came from starting with parallel spins.", "Band gap (optB86b-vdW): none, so it is a metal. The density of states at the Fermi level, averaged over about 0.1 eV, is 0.48 per eV per atom."]}, "run_times": {"this_calculation": ["VASP, optB86b-vdW single point, 4 runs (16 atoms): from 1.7 min (96 k-points, light settings) to 2.8 min (175 k-points) on 32 vCPUs, summing to 9.6 min.", "The learned potential PET-OMat, finite-difference Hessian to precondition DFT's relaxation, 2 runs (16 atoms): 9 to 10 s each on 4 vCPUs (AMD EPYC).", "VASP, optB86b-vdW relaxation, 2 runs (16 atoms): 6.8 min (175 k-points, 3 steps) and 8.1 min (96 k-points, 4 steps) on 32 vCPUs.", "VASP, optB86b-vdW single point with band energies (16 atoms, 175 k-points, bands at 68 k-points): 6.2 min on 32 vCPUs (AMD EPYC).", "Together these used 16 vCPU-hours."]}}